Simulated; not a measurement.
{"formula": "BiVSbO6", "space_group": "C2/c", "property": "Bader charges", "method": {"name": "r²SCAN+U (U = 1 eV on V), with Bader's analysis of the density", "program": "our DFT code", "known_error": "In our tests on over 100 crystals, our DFT code's and VASP's mean charges of an element differed by 0.01 e in the median, and by about 0.3 e at most, in perchlorates, where our DFT code's match a calculation with all the electrons."}, "notes": ["A Bader charge is not an oxidation state: in a salt it's usually smaller, and in an alloy it also counts how the atoms share the space.", "Our own script averages the atoms' charges, and gives any maximum of the density on a bond between two like atoms of a non-metal or metalloid to those atoms.", "The values leave out spin–orbit coupling.", "The remaining notes are on the crystal's structure and ground state.", "r²SCAN+U can choose the wrong magnetic order, or give one to a crystal that really has none.", "A U can give moments to a compound with one d electron that really has none, as it does the metal SrVO₃, and VO₂, whose ions really pair.", "With a U, an order of the d orbitals can distort a crystal far more than it really does."], "caution": "The crystal's structure or ground state is in some doubt; see the notes after the results.", "structure": {"cell": {"a": 5.138, "b": 9.124, "c": 9.908, "beta": 91}, "sites": [["Bi", "4a", 0, 0, 0], ["V", "4e", 0, 0.3384, 0.25], ["Sb", "4e", 0, 0.664, 0.25], ["O", "8f", 0.1268, 0.496, 0.1409], ["O", "8f", 0.1817, 0.1845, 0.1403], ["O", "8f", 0.1931, 0.1852, 0.6437]], "relaxed_in": "r²SCAN+U (U = 1 eV on V)", "starting_structure": "a calculated one from the Alexandria database"}, "values": {"mean_charges_e": {"Bi": 2.12, "V": 2.23, "Sb": 3.05, "O": -1.23}, "mean_basin_volumes_Å3": {"Bi": 17.9, "V": 6.9, "Sb": 9.0, "O": 13.7}}, "ground_state": {"method": "r²SCAN+U", "program": "our DFT code", "energy_above_hull_meV_per_atom": 49, "magnetic_order": "ferromagnetic", "kind_of_order_is_decided_in_this_method": false}, "notes_on_the_results": {"notes": ["The remaining notes are on the crystal's structure and ground state.", "The crystal's relaxation began in space group P-31c with 18 atoms in the primitive cell, and didn't keep that symmetry.", "The magnetic order is undecided, since the lowest states are too close to rank with confidence."]}, "run_times": {"this_property": ["Our DFT code, r²SCAN+U single point with Bader charges (36 atoms, 90 k-points, spin-polarised): 85 s on 16 vCPUs (AMD EPYC)."]}}